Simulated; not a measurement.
{"material": "amorphous Ge₃₁Sb₂₃Se₂₅Te₂₁", "nominal_atomic_percent": {"Ge": 31.0, "Sb": 23.0, "Se": 25.0, "Te": 21.0}, "how_its_cells_were_made": "A learned potential (a NEP) cooled 6 melts of about 100 atoms (starting temperature 1200 K) at 0.7 K/ps, under 0.3 GPa, and another, PET-MAD, annealed them. VASP, in r²SCAN+rVV10 without spin, then relaxed each glass's atoms and volume at 0 K. The melts were cooled under a load, which was chosen to bring six trial glasses near their measured densities. So fast a quench leaves more disorder than a real glass has, and the composition may really crystallise or unmix.", "cell": "Number 3 of 6. One cell's values scatter about the glass's.", "atoms_in_the_cell": {"Ge": 30, "Sb": 22, "Se": 24, "Te": 20}, "structure": {"method": "A learned potential's quench, last relaxed in r²SCAN+rVV10 by our DFT code.", "cubic_cell_side_angstrom": 14.119, "positions_angstrom": {"Ge": [[11.19, 7.44, 11.85], [6.59, 11.27, 13.3], [5.32, 4.66, 5.25], [3.53, 0.88, 8.06], [12.29, 5.57, 0.63], [13.3, 2.5, 2.92], [5.97, 9.8, 4.43], [0.52, 2.95, 6.7], [3.91, 13.37, 12.11], [11.73, 1.04, 7.37], [10.91, 1.05, 0.74], [7.23, 8.85, 9.9], [4.1, 2.55, 14.08], [11.77, 7.56, 3.8], [13.29, 8.44, 10.84], [9.61, 2.97, 13.74], [2.96, 1.22, 11.09], [13.84, 4.18, 4.71], [4.87, 2.57, 3.79], [4.54, 5.78, 1.63], [2.5, 11.17, 3.98], [11.19, 11.45, 8.98], [6.79, 11.19, 10.75], [8.85, 12.22, 13.11], [12.99, 12.27, 3.08], [9.62, 8.73, 3.26], [7.41, 2.4, 12.53], [9.23, 0.48, 9.8], [7.41, 8.96, 13.95], [7.5, 7.77, 4.17]], "Sb": [[4.37, 8.7, 12.11], [3.65, 0.32, 4.61], [9.13, 2.56, 5.49], [9.5, 8.79, 8.42], [2.7, 9.77, 10.06], [3.37, 5.98, 11.72], [11.85, 11.5, 5.63], [0.8, 11.62, 11.29], [3.93, 12.74, 2.29], [5.95, 13.67, 6.17], [8.64, 3.23, 10.09], [11.55, 5.39, 5.38], [13.27, 0.01, 13.9], [14.08, 9.63, 13.13], [12.1, 11.55, 0.54], [5.71, 7.69, 7.96], [13.1, 6.47, 7.67], [7.79, 13.57, 3.89], [2.57, 9.1, 0.23], [6.47, 11.47, 2.41], [1.84, 6.33, 6.89], [2.94, 9.06, 7.0]], "Se": [[13.04, 5.88, 12.52], [2.36, 12.18, 13.41], [9.7, 13.0, 1.16], [11.16, 1.47, 3.11], [8.97, 0.29, 12.18], [4.59, 12.1, 10.13], [13.52, 3.5, 0.76], [5.8, 8.13, 1.39], [2.05, 2.55, 12.81], [9.83, 0.09, 6.3], [2.87, 2.95, 6.69], [1.41, 0.68, 9.44], [9.64, 9.06, 0.9], [10.85, 3.23, 7.48], [7.14, 5.45, 3.62], [13.41, 10.16, 9.11], [9.55, 10.75, 4.64], [13.04, 7.52, 1.77], [4.83, 2.06, 9.94], [3.2, 3.16, 2.08], [1.29, 7.38, 10.16], [13.78, 0.72, 6.21], [5.9, 10.95, 6.51], [0.6, 10.66, 2.61]], "Te": [[5.55, 0.22, 13.9], [13.1, 9.03, 5.48], [7.11, 1.85, 2.54], [10.9, 11.08, 11.81], [8.35, 6.9, 6.57], [6.7, 2.88, 6.89], [8.12, 12.43, 8.81], [5.0, 5.37, 9.2], [11.04, 3.25, 11.56], [10.27, 6.3, 9.53], [7.77, 7.26, 11.95], [0.55, 0.27, 2.32], [3.57, 8.71, 4.11], [2.09, 6.31, 0.36], [13.83, 3.98, 8.95], [11.94, 14.1, 9.74], [1.57, 5.88, 4.09], [5.63, 4.65, 13.4], [1.73, 11.68, 6.45], [9.79, 5.16, 1.06]]}}, "density": {"method": "The volume that VASP's r²SCAN+rVV10 gave after the learned potential's quench.", "known_error": "It was about 4% under the measured density in 32 chalcogenide glasses and films.", "g_per_cm3": 5.49}, "thermal_conductivity": {"method": "Calculated by the harmonic theory of Allen and Feldman, in r²SCAN+rVV10 without spin, by our plane-wave PAW DFT code. That relaxed the cell's atoms again at its volume, to 0.003 eV/Å, and found its force constants by perturbation theory, at 300 eV and Γ. They were interpolated to 4×4×4 wavevectors. The long-ranged forces of the Born charges are left out in this cell, and the levels there are smeared by 0.05 eV. A mode's diffusivity sums its couplings to the others by the heat flux, and we gave that sum's delta function a Gaussian's standard deviation of 0.37 meV, which is four spacings of the lower half of the modes. The modes have Bose–Einstein statistics, and the structure is frozen at every temperature. Anharmonicity, the long free paths of sound waves, any electrons' heat and a film's interfaces are left out.", "known_error": "It usually reads low, and it failed its check on changes. For about 35 chalcogenide glasses and films at room temperature, it gave a median of about 0.75 of the measured value, and 0.6 to 1.15 for eight in ten. Most bulk selenides read about 0.7, as did Ge₂Sb₂Te₅, the best-measured film, while one laboratory's films and two Te-rich glasses mostly read high. It followed the changes among bulk Ge–Ga–Se glasses, but among like tellurides it did worse than assuming none. Other temperatures are unchecked, and many such glasses soften or crystallise below 600 K.", "at_300_k_w_per_m_k": 0.164, "along_x_y_and_z_at_300_k_w_per_m_k": [0.158, 0.181, 0.153], "by_temperature_w_per_m_k": {"100 K": 0.152, "150 K": 0.159, "200 K": 0.162, "250 K": 0.163, "300 K": 0.164, "400 K": 0.165, "500 K": 0.165, "600 K": 0.165}, "notes_on_the_results": {"cautions": ["Its response to a field was very uneven, or off by over 10% by the program's estimate, so it was run again without the field."]}}, "run_times": ["r²SCAN+rVV10 relaxation, perturbation theory with a field and Allen–Feldman sums in our DFT code (96 atoms): 940 s on 16 vCPUs (AMD EPYC).", "r²SCAN+rVV10 relaxation, perturbation theory and Allen–Feldman sums in our DFT code (96 atoms): 878 s on 16 vCPUs (AMD EPYC)."]}